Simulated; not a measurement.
{"reaction": "[MoF₅(OH)]⁻ + H⁺ + e⁻ ⇌ [MoF₅(H₂O)]⁻", "what": "Reduction of Mo(V) with 5 × fluoride, at a net charge of −1, to Mo(IV), with a proton for each electron", "ligand": {"name": "fluoride", "as_a_neutral_molecule": "HF", "SMILES_without_its_movable_protons,_and_with_its_donors_numbered": "[F-:1]"}, "about": "An equilibrium in water at 25 °C and infinite dilution, of the sort that decides what wet etches, cleans and polishes dissolve and keep in solution. A complex here has one central atom, and is given in its lowest form found, with whatever number of bound waters that has. Ions and ligands are crossed to fill series, so many of these species would really precipitate, polymerise or react further, or form too slowly to be seen, and none of that is considered.", "series": ["Reduction of M(V) with 5 × fluoride, at a net charge of −1, to M(IV), with a proton for each electron", "Reduction of Mo(V) with 5 × L, at a net charge of −1, to Mo(IV), with a proton for each electron", "Reduction of Mo(V) with n × fluoride, at a net charge of −1, to Mo(IV), with a proton for each electron", "Reduction of Mo(V) with 5 × fluoride, at a net charge of q, to Mo(IV), with a proton for each electron"], "method": {"solvent": "There are two models of the water, both inside a continuum. The fuller one gives each solute 12 explicit outer waters, beyond any that are bound to its centre. The other has no outer waters. The continuum has no hydrogen bonds, and hydrates small or highly charged ions too weakly, so without outer waters a reaction that neutralises charge is often too favourable by many powers of ten.", "structures": "The learned potential OrbMol-v2, with a cheap continuum and corrections from DFT, searched the number of bound waters, the donors, the protons' places, the shape and the conformation. The lowest forms were then relaxed in B3LYP-D4 by PySCF, in C-PCM water with SMD's radii, with def2-SVP on H to F, def2-TZVP on heavier atoms (less the main groups' f functions), and diffuse functions on N, chalcogens and halogens. They were ranked by their free energy in ωB97M-V, the main method, less 8 kJ/mol for each bound water, which is our estimate of its gain from outer waters. The lowest was given outer waters, as were any close second and any likely form with one or two more bound waters, which may last only among outer ones. The lowest of those was then taken, by that method and the potential's vibrations, or by DFT's own where those were in doubt. It's used in every method. The model with no outer waters uses the form from which that cluster was begun, which needn't be its own lowest. Except under its clusters, a species is described below as it is with no outer waters.", "outer_waters": "The learned potential searched about 250 arrangements of the outer waters on that form, and B3LYP-D4 relaxed the whole of the likeliest cluster in which the solute keeps its protons and ligands. Its vibrations are from one-sided differences of DFT's forces, less the potential's estimate of their anharmonic error. A solute X has the chemical potential of X(H₂O)₁₂, less that of (H₂O)₁₂ at a twelfth of the liquid's concentration. One minimum so stands for the liquid's many arrangements. Bound waters may come off as it relaxes, which leaves more than 12 outer ones, and those further ones are subtracted at water's own chemical potential. The solute's conformation isn't searched again among the waters, so it may keep an inner hydrogen bond that they would really open. A free ligand, or an ion with only water's ligands, usually has the mean of two or three independent searches. Any CCSD(T) value with outer waters is ωB97M-V's, plus what CCSD(T) changes in the reaction without them, in which each proton is for this counted as H₃O⁺ less H₂O. There is none if a species has another form among the waters.", "free_energies": "All methods share the terms for nuclear motion: a rigid rotor with B3LYP-D4's unscaled harmonic vibrations, from differences of its forces, with Grimme's free-rotor entropy for modes under about 100 cm⁻¹. Small imaginary wavenumbers, which waters' nearly free turns often give, count as real. The terms include the spin's multiplicity and the symmetry number, which for a complex and its clusters is that of its donors on the nearest ideal polyhedron, halved if it's chiral and its ligand isn't. A linear complex has the whole molecule's, if that is larger. Other forms, conformers and orbital degeneracy aren't counted. Solutes are at 1 mol/L, and water is the pure liquid.", "stand_ins": "So it searched again, with a closed-shell element standing in for the centre, for the forms and outer waters of [MoF₅(OH)]⁻, and for the forms and outer waters of [MoF₅(H₂O)]⁻. DFT relaxed both results with the real element, and the second was taken if it was clearly lower or a new form.", "energies": "Final energies are single points by PySCF, in the def2-TZVPD basis with density fitting, in SMD's continuum of water at 25 °C, with SMD18's radii for Br and I and at least 2 Å for each metal. Elements past Kr have def2's scalar-relativistic core potentials, and there is no other relativity, no spin–orbit coupling and no counterpoise correction. The second continuum is C-PCM, with 1.2 times the van der Waals radii (1.32 Å for H, and at least 2.4 Å for metals) and no surface tensions. The values in a vacuum are on the same structures. There most ions with two or more negative charges don't bind their last electrons, which only the basis holds in. Open shells are unrestricted. Several fillings of the centre's open shell were tried where its levels lie close.", "water": "With outer waters, a water molecule's chemical potential is the step from (H₂O)₁₂ to (H₂O)₁₃, by the means of about 16 searches of each. Without them, it's that of one molecule in the continuum, at 55.34 mol/L.", "electrons": "The electron is at the standard hydrogen electrode, with H₂ gas at 1 bar calculated in the same method.", "properties": "Charges, spins and Wiberg's bond orders are of ωB97M-V's orbitals in SMD, in intrinsic atomic orbitals that are built on the free atoms' Hartree–Fock orbitals. The frontier levels are that calculation's too, where the lowest empty one is often a diffuse state, and the dipole is about the centre of mass.", "tests": "Of 464 species that were searched again with twice the starts, 13 came out over 14 kJ/mol lower with outer waters, which is 2.5 powers of ten in a constant, and 13 as much higher. The largest fall was 25 kJ/mol. Of 925 searches of outer waters on ions that had several, 1 ended over 25 kJ/mol above their middle one, or the lower of two. Such a stray is left out, but wouldn't be noticed in a complex with a ligand, which nearly always has only one. In 189 reactions with no outer waters, ωB97M-V/def2-QZVPPD was 2.9 kJ/mol from the main method on average (4.2% of their free energies' mean size). In 189 reactions with no outer waters, ωB97M-V by Psi4 was 0.9 kJ/mol from the main method on average (1.3% of their free energies' mean size).", "runs": "The runs below include those on rival forms, whose warnings needn't apply to the forms that are used."}, "no_value_with_outer_waters": "No cluster of [MoF₅(OH)]⁻ lasted in DFT: in 5 attempts, a hydroxide or hydronium ion split off.", "results": [{"model": "with no outer waters", "equation": "[MoF₅(OH)]⁻ + H⁺ + e⁻ ⇌ [MoF₅(H₂O)]⁻", "known_error": "Against 76 potentials that were measured, or follow from measured constants, ωB97M-V's values with no outer waters were 0.47 V off on average (83% of their mean size), with a mean error of +0.43. The other methods' average misses were: PBE0-D3(BJ) 0.36, r²SCAN-D4 0.27, LC-ωPBE-D3(BJ) 0.44, CCSD(T) 0.29 (on 12). Between like-charged cases that differ only in the ion or the ligand, the 104 changes were off by 29% of their measured mean size, and 99% of the 83 of 0.2 V or more had the right sign. Within one oxidation state, the 46 changes were off by 18% of their measured mean size, and 100% of the 35 of 0.2 V or more had the right sign. The check of ωB97M-V, whose marks were 0.3 V, 50% and 85%, was missed. For the 6 with this case's charges, the mean error was +0.29, with a standard deviation of 0.45. Too few have this ion or this ligand to give an error for those.", "standard potential against the hydrogen electrode, in V": {"ωB97M-V": 0.62, "PBE0-D3(BJ)": 0.46, "r²SCAN-D4": 0.09, "LC-ωPBE-D3(BJ)": 0.68}, "agreement": "The 4 methods agree in sign, and span 0.59, or 95% of ωB97M-V's value. They share the structures and the model of the water, whose errors aren't in that spread.", "in_another_continuum": {"ωB97M-V in C-PCM": 0.56}}], "change_per_unit_of_pH_V": -0.059, "free_energy's_parts_kJ_per_mol, with H₂ as the reductant": {"ωB97M-V energy in a vacuum": -35.3, "ωB97M-V SMD solvation": -54.6, "B3LYP-D4 nuclear motion, with spin and symmetry": 29.9, "total with no outer waters": -60.0}, "species": [{"species": "[MoF₅(OH)]⁻", "spin": "doublet", "spins_tried": ["doublet"], "ωB97M-V_⟨S²⟩": 0.754, "coordination_number": 6, "shape": "octahedral", "opposite_each_other": ["F and F", "F and F", "F and OH"], "bonds_to_the_centre": [{"donor": "F", "B3LYP-D4_lengths_Å": [1.904, 1.928, 1.936, 1.936, 1.943], "ωB97M-V_bond_orders": [0.64, 0.61, 0.59, 0.59, 0.58]}, {"donor": "OH", "B3LYP-D4_lengths_Å": [1.805], "ωB97M-V_bond_orders": [1.16]}], "ωB97M-V_charges_e": {"Mo": 2.09, "F, on average": -0.58, "OH": -0.18}, "ωB97M-V_spin_on_the_centre": 0.88, "most_positive_proton": {"on": "O", "ωB97M-V_charge_e": 0.459, "B3LYP-D4_bond_length_Å": 0.972}, "ωB97M-V_levels_eV": {"highest filled": -9.116, "lowest empty": -0.965}, "ωB97M-V_dipole_D": 6.39, "ωB97M-V_SMD_solvation_energy_kJ_per_mol": -249.0, "B3LYP-D4_zero_point_energy_kJ_per_mol": 57.9, "symmetry_number": 4, "searched": {"relaxations by the learned potential": 352, "constitutions ranked by DFT": 10, "forms that DFT began to relax": 18}, "B3LYP-D4_harmonic_wavenumbers_cm⁻¹": "52 91 144 198 209 221 229 264 269 360 370 513 517 546 552 600 772 3775", "B3LYP-D4_atoms_Å": "Mo 0.000 0.000 0.000; F 0.004 0.717 1.790; F 1.926 -0.173 0.104; F -0.050 -1.739 0.774; F -1.933 -0.076 0.072; F -0.010 -0.958 -1.691; O 0.049 1.580 -0.872; H 0.085 2.195 -1.624"}, {"species": "[MoF₅(H₂O)]⁻", "spin": "triplet", "spins_tried": ["triplet", "singlet"], "ωB97M-V_⟨S²⟩": 2.006, "coordination_number": 6, "shape": "octahedral", "opposite_each_other": ["F and F", "F and F", "F and H₂O"], "bonds_to_the_centre": [{"donor": "F", "B3LYP-D4_lengths_Å": [1.94, 1.941, 1.942, 1.942, 1.978], "ωB97M-V_bond_orders": [0.6, 0.6, 0.6, 0.6, 0.54]}, {"donor": "H₂O", "B3LYP-D4_lengths_Å": [2.196], "ωB97M-V_bond_orders": [0.29]}], "ωB97M-V_charges_e": {"Mo": 1.9, "F, on average": -0.62, "H₂O": 0.18}, "ωB97M-V_spin_on_the_centre": 1.78, "most_positive_proton": {"on": "O", "ωB97M-V_charge_e": 0.444, "B3LYP-D4_bond_length_Å": 0.973}, "ωB97M-V_levels_eV": {"highest filled": -8.499, "lowest empty": -0.298}, "ωB97M-V_dipole_D": 9.89, "ωB97M-V_SMD_solvation_energy_kJ_per_mol": -303.6, "B3LYP-D4_zero_point_energy_kJ_per_mol": 89.7, "symmetry_number": 4, "searched": {"relaxations by the learned potential": 704, "constitutions ranked by DFT": 17, "forms that DFT began to relax": 28}, "B3LYP-D4_harmonic_wavenumbers_cm⁻¹": "51 124 134 144 159 172 197 200 236 244 366 470 502 510 531 532 592 700 1601 3727 3797", "B3LYP-D4_atoms_Å": "Mo 0.000 0.000 0.000; F -1.140 0.743 1.385; F 1.576 0.918 0.766; F 0.319 -1.563 1.104; F -0.393 1.526 -1.134; F 1.093 -0.765 -1.410; O -1.763 -1.020 -0.823; H -1.719 -1.991 -0.867; H -2.062 -0.728 -1.702", "its_clusters_with_outer_waters": [{"hydrogen_bonds_given_to_the_outer_waters": 2, "hydrogen_bonds_taken_from_them": 5, "ωB97M-V_charge_on_them_e": -0.02, "B3LYP-D4_bonds_to_the_centre_Å": {"F": [1.924, 1.944, 1.952, 1.958, 2.006], "H₂O": [2.121]}, "ωB97M-V_chemical_potential_less_that_with_no_outer_waters_kJ_per_mol": -13.3}], "the_first_cluster's_B3LYP-D4_atoms_Å": "Mo 0.000 0.000 0.000; F -0.644 1.529 1.013; F 1.748 0.934 -0.311; F 0.694 -0.785 1.654; F -0.717 0.755 -1.618; F 0.672 -1.545 -0.985; O -1.848 -0.972 0.372; H -1.817 -1.964 0.567; H -2.592 -0.864 -0.315; O -4.560 -3.168 0.210; H -5.043 -3.930 -0.143; H -3.621 -3.461 0.295; O -0.668 -1.401 3.930; H -0.167 -1.139 4.717; H -0.095 -1.192 3.161; O -4.603 -2.576 2.999; H -4.127 -1.713 2.978; H -4.710 -2.810 2.053; O -3.867 2.217 3.387; H -4.828 2.167 3.502; H -3.573 1.279 3.260; O -3.857 -0.886 -1.256; H -4.309 -1.647 -0.830; H -4.365 -0.074 -1.004; O -5.024 1.481 -0.589; H -5.765 1.403 0.030; H -4.319 1.967 -0.085; O -2.102 -3.774 3.500; H -3.022 -3.429 3.432; H -1.566 -2.989 3.747; O -1.906 -3.552 0.791; H -1.870 -3.730 1.766; H -1.087 -3.925 0.383; O -2.989 -0.307 2.883; H -2.217 -0.607 3.415; H -2.669 -0.404 1.960; O 0.393 -4.222 -0.524; H 1.122 -4.518 0.042; H 0.590 -3.281 -0.719; O -3.100 2.827 0.802; H -2.235 2.373 0.789; H -3.411 2.710 1.731; O 2.233 3.450 0.541; H 3.126 3.664 0.233; H 2.074 2.533 0.224"}], "run_times": ["a search by a learned potential (OrbMol-v2, with a cheap continuum), with single points and forces by B3LYP-D4 in C-PCM water in PySCF, 3 runs (11 to 12 atoms): 92 to 250 s each on 8 vCPUs (AMD EPYC, Intel Xeon).", "relaxation of the likeliest forms by B3LYP-D4 in C-PCM water, in PySCF, 5 runs (9 to 12 atoms): 196 to 556 s each on 8 vCPUs (AMD EPYC, Intel Xeon).", "a search by a learned potential (OrbMol-v2, with a cheap continuum and a closed-shell stand-in for the centre), with single points and forces by B3LYP-D4 in C-PCM water in PySCF, 3 runs (9 to 11 atoms): 110 to 171 s each on 8 vCPUs (AMD EPYC, Intel Xeon).", "a search by a learned potential (OrbMol-v2, with a cheap continuum), with single points by B3LYP-D4 in C-PCM water in PySCF (3 atoms): 18 s on 8 vCPUs (AMD EPYC).", "relaxation of the likeliest forms by B3LYP-D4 in C-PCM water, in PySCF, 2 runs (3 to 9 atoms): 17 to 384 s each on 4 vCPUs (AMD EPYC).", "vibrations by B3LYP-D4 in C-PCM water, in PySCF, 4 runs (2 to 9 atoms): 5 to 273 s each on 4 vCPUs (AMD EPYC, Intel Xeon).", "def2-TZVPD single points in PySCF, in four functionals in SMD water, and in ωB97M-V also in C-PCM and a vacuum, 10 runs (2 to 9 atoms): 5 to 351 s each on 4 vCPUs (AMD EPYC, Intel Xeon).", "a search of outer waters by a learned potential (OrbMol-v2, with a cheap continuum), 2 runs (44 to 45 atoms): 772 to 788 s each on 32 vCPUs (AMD EPYC).", "relaxation with outer waters by B3LYP-D4 in C-PCM water, in PySCF, 4 runs (44 to 45 atoms): 839 to 2,031 s each on 16 vCPUs (AMD EPYC, Intel Xeon).", "a search of outer waters by a learned potential (OrbMol-v2, with a cheap continuum), with a closed-shell stand-in for the centre, 2 runs (44 to 45 atoms): 709 to 844 s each on 32 vCPUs (AMD EPYC, Intel Xeon).", "vibrations with outer waters by B3LYP-D4 in C-PCM water, in PySCF, 2 runs (45 atoms): 1,565 to 1,931 s each on 32 vCPUs (AMD EPYC).", "def2-TZVPD single points in PySCF, in three functionals in SMD water (45 atoms): 1,065 s on 16 vCPUs (AMD EPYC).", "relaxation by B3LYP-D4 in C-PCM water, in PySCF (2 atoms): 17 s on 4 vCPUs (AMD EPYC)."]}